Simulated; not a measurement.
{"formula": "Sc5Mg4Zn", "space_group": "P4/mmm", "property": "relaxed structure and formation energy", "method": {"name": "r²SCAN", "program": "dft", "known_error": "On alloys and other crystals with few anions or none in our tests, it missed measured formation enthalpies by 0.05 eV per atom and volumes by 1.5% on average. Its competing phases and elements may have used any of our builds. Put on one zero, their energies agreed within 0.13 meV per atom in nine of ten, but about one magnetic run in fifty ended in another state."}, "notes": ["A learned potential took the relaxation's first steps, and DFT finished it. No distortion of lower symmetry was looked for, except any that an order of spins or orbitals brings, so the crystal may be unstable against one.", "The hull is built from a list of measured and predicted phases of these elements, in the same method. Most of those were relaxed by a learned potential and then loosely by DFT, which in a few left the potential's cell as it was.", "In our tests the cohesive energies of 22 transition metals missed by 0.4 eV per atom on average, and a compound carries its elements' errors in proportion.", "The states at the Fermi level are averaged over about 0.1 eV.", "A label such as Sc1 counts that element's sites, in the structure's order.", "The formation energy is relative to hcp Sc (ferromagnetic in r²SCAN, unlike the real metal; the moments lower that metal by about 40 meV per Sc atom), hcp Mg and hcp Zn.", "Our list of phases has no other structure of this formula, so none was compared."], "caution": "Some of these results are doubtful; see the notes after them.", "structure": {"cell": {"a": 3.491, "c": 18.281}, "sites": [["Sc", "1a", 0, 0, 0], ["Sc", "2g", 0, 0, 0.2061], ["Sc", "2g", 0, 0, 0.4141], ["Mg", "2h", 0.5, 0.5, 0.1031], ["Mg", "2h", 0.5, 0.5, 0.3085], ["Zn", "1d", 0.5, 0.5, 0.5]], "relaxed_in": "r²SCAN", "before_relaxation": {"source": "a calculated one from the Alexandria database", "space_group": "P4/mmm", "cell": {"a": 3.496, "c": 18.246}, "sites": [["Sc", "1a", 0, 0, 0], ["Sc", "2g", 0, 0, 0.2055], ["Sc", "2g", 0, 0, 0.4133], ["Mg", "2h", 0.5, 0.5, 0.1028], ["Mg", "2h", 0.5, 0.5, 0.3081], ["Zn", "1d", 0.5, 0.5, 0.5]]}}, "values": {"formation_energy_eV_per_atom": -0.106, "energy_above_hull_meV_per_atom": 9, "cohesive_energy_eV_per_atom": 2.95, "band_gap_eV": 0.0, "states_at_fermi_level_per_eV_per_atom": 0.9, "unenhanced_sommerfeld_coefficient_mJ_per_K2_per_mol_of_atoms": 2.13, "density_g_per_cm3": 2.89, "volume_Å3_per_atom": 22.28, "magnetic_order": "ferrimagnetic", "kind_of_order_is_decided_in_this_method": false, "net_moment_μB_per_formula_unit": 0.32, "dimensions_of_bonding": 3, "is_polar": false, "nearest_neighbours_Å": {"Sc–Zn": 2.93, "Sc–Mg": 3.1}, "neighbours": {"Sc1": "8 Mg at 3.11 Å and 4 Sc at 3.49 Å", "Sc2": "8 Mg at 3.10 Å and 4 Sc at 3.49 Å", "Sc3": "4 Zn at 2.93 Å, 4 Mg at 3.13 Å and 5 Sc (1 at 3.14 and 4 at 3.49 Å)", "Mg1": "8 Sc (4 at 3.10 and 4 at 3.11 Å) and 4 Mg at 3.49 Å", "Mg2": "8 Sc (4 at 3.10 and 4 at 3.13 Å), 4 Mg at 3.49 Å and 1 Zn at 3.50 Å", "Zn": "8 Sc at 2.93 Å, 4 Zn at 3.49 Å and 2 Mg at 3.50 Å"}, "lowest_mixture_of_other_formulas": [{"formula": "ScMg", "space_group": "Pm-3m", "share_of_atoms": 0.5, "formation_energy_eV_per_atom": -0.039, "structure_is_from": "the Materials Project"}, {"formula": "Sc2Zn", "space_group": "Pnma", "share_of_atoms": 0.3, "formation_energy_eV_per_atom": -0.295, "structure_is_from": "OQMD"}, {"formula": "ScMg3", "space_group": "P6_3/mmc", "share_of_atoms": 0.2, "formation_energy_eV_per_atom": -0.033, "structure_is_from": "the Materials Project"}], "energy_above_that_mixture_meV_per_atom": 9}, "notes_on_the_results": {"notes": ["The relaxed crystal is itself among the listed phases, one from Alexandria.", "The magnetic order is undecided, since the lowest states are too close to rank with confidence. DFT often gives a metal weak moments that the real one lacks, so this one's may not be real."]}, "run_times": {"relaxation_and_ground_state": ["The learned potential PET-MAD, first guess at the structure, which DFT may not use (10 atoms): 8 s on 4 vCPUs (Intel Xeon).", "r²SCAN single point, 10 runs: from 9 s (10 atoms, 144 k-points, light settings) to 56 s (20 atoms, 72 k-points, spin-polarised, light settings) on 4 vCPUs (AMD EPYC), summing to 5.1 min.", "r²SCAN single point, 11 runs (spin-polarised): from 17 s (20 atoms, 81 k-points, light settings) to 46 s (20 atoms, 196 k-points) on 16 vCPUs (AMD EPYC), summing to 5.2 min.", "r²SCAN relaxation (10 atoms, 256 k-points, spin-polarised, 5 steps): 39 s on 16 vCPUs (Intel Xeon).", "r²SCAN single point with band energies (20 atoms, 196 k-points, bands at 92 k-points, spin-polarised): 71 s on 16 vCPUs (AMD EPYC).", "Together these used 2.2 vCPU-hours."]}}